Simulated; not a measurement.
{"formula": "Na3MgIn3Br8", "space_group": "R-3m", "property": "electric field gradients and quadrupole couplings", "method": {"name": "r²SCAN+rVV10", "program": "dft", "known_error": "In our tests on 74 crystals, 83 quadrupole couplings of various elements lay typically 10% from the measured ones, and within 25% four times in five, though small ones can be far off."}, "notes": ["The gradients are for atoms at rest. Vzz is the tensor's principal value of largest size. A coupling is the size of eQVzz/h, for the isotope's tabulated quadrupole moment Q (Stone, IAEA, INDC(NDS)-0833, 2021). A site's number counts its element's sites in the structure's order.", "Spin–orbit coupling is left out, which can move the gradients at and beside In. In our tests it moved some heavy elements' by next to nothing, and Bi's in Bi₂Se₃ by over half.", "The remaining notes are on the crystal's structure and ground state.", "The gap of a halide in r²SCAN+rVV10 is typically 25 to 35% too narrow, by our tests."], "structure": {"cell": {"a": 8.378, "c": 23.089}, "sites": [["Na", "9d", 0.5, 0, 0.5], ["Mg", "3b", 0, 0, 0.5], ["In", "9e", 0.5, 0, 0], ["Br", "6c", 0, 0, 0.238], ["Br", "18h", 0.1538, 0.8462, 0.5667]], "relaxed_in": "r²SCAN+rVV10", "starting_structure": "a calculated one from the Alexandria database"}, "values": {"sites": {"Na": {"Vzz_1e21_V_per_m2": 0.25, "asymmetry": 0.29, "isotope": "23Na", "quadrupole_coupling_size_MHz": 0.639, "highest_NQR_line_MHz": 0.324}, "Mg": {"Vzz_1e21_V_per_m2": 0.035, "asymmetry": 0.0, "isotope": "25Mg", "quadrupole_coupling_size_MHz": 0.169, "highest_NQR_line_MHz": 0.051}, "In": {"Vzz_1e21_V_per_m2": -3.01, "asymmetry": 0.53, "isotope": "115In", "quadrupole_coupling_size_MHz": 56.2, "highest_NQR_line_MHz": 9.14}, "Br1": {"Vzz_1e21_V_per_m2": 3.47, "asymmetry": 0.0, "Vzz_axis": "along c", "isotope": "79Br", "quadrupole_coupling_size_MHz": 25.9, "highest_NQR_line_MHz": 12.9}, "Br2": {"Vzz_1e21_V_per_m2": 4.71, "asymmetry": 0.71, "Vzz_axis": "towards a neighbouring Mg", "isotope": "79Br", "quadrupole_coupling_size_MHz": 35.2, "highest_NQR_line_MHz": 19.0}}}, "ground_state": {"method": "r²SCAN+rVV10", "program": "dft", "energy_above_hull_meV_per_atom": 51, "magnetic_order": "none"}, "notes_on_the_results": {"notes": ["By Löwdin's projections, Br1's p orbital along the axis of Vzz holds 1.82 electrons, and the two across it 1.86 each on average; Br2's p orbital along the axis of Vzz holds 1.87 electrons, and the two across it 1.87 each on average. These counts move charge from anions to cations, so they compare only between sites with like neighbours, and to about 0.03 electron. In our tests an imbalance of under 0.2 electron followed the gradient poorly."]}, "run_times": {"this_property": ["r²SCAN+rVV10 single point with electric field gradients (15 atoms, 108 k-points): 51 s on 4 vCPUs (Intel Xeon).", "r²SCAN+rVV10 single point (15 atoms, 108 k-points): 63 s on 4 vCPUs (Intel Xeon).", "Together these used 7.6 vCPU-minutes."]}}